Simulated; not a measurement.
{"material": "IrTe2", "space_group": "C2/m (12)", "method": "Plane-wave PAW DFT in our DFT code, on a perfect, fully ordered crystal, which may really be disordered, or stable only at another pressure or temperature. The main method, r²SCAN, relaxed it at 0 K within its space group, and searched its primitive cell for a lower electronic or magnetic state. Its Fermi surface is in r²SCAN, PBEsol, LAK (the meta-GGA of Lebeda, Aschebrock and Kümmel), HSE06 and r²SCAN with spin–orbit coupling, all from that structure and any moments, with no further search. Spin–orbit coupling is left out unless it's named. The interpolated bands were cut into sheets at a row of energies, for a thermal mean at 295 K, and Chambers's formula was summed over the electrons' semiclassical orbits on them, without magnetic breakdown. Except in any section on phonons, the scattering isn't calculated. Every state is assumed to have either the same mean free path λ or the same relaxation time, whose size then cancels from the weak-field Hall coefficient. In r²SCAN with spin–orbit coupling the sheets are the program's coarser ones, since the run with the usual ones failed. The Hall tensors for assumed scattering in r²SCAN with spin–orbit coupling, at 295 K, and any bands' parts of them, come instead from further runs, in which our own code summed the weak-field limit of Chambers's formula over the sheets' triangles, with no orbits. Those sheets were cut at the usual accuracy, though in r²SCAN with spin–orbit coupling without the program's optional refinement.", "definitions": "The Hall tensor R is that of E = (R B) × J, and is negative for electrons. Its mean is a third of its trace. The Hall density is 1/|eR|, from that mean, and counts the carriers only for a single round pocket. ρλ is the resistivity times an equal path, and its mean is that of the mean conductivity. The Hall mobility is the size of the mean R over the mean resistivity, so in an anisotropic metal it mixes directions. It's left out where the anisotropy is extreme, or puts it above the mobility for every choice of axes. The ballistic conductance is per area of the named plane. x lies along a, y in the plane of a and b, and z at right angles to both.", "tests": "Our tests, as shares of a Hall tensor's largest component (or of 0.5e-10 m³/C, if that is more), for assumed scattering: in the main method, finer meshes and sheets moved about 4,000 metals' tensors at 0 K by a median 0.3%, about one in 100 by over 10%, and the worst by 56%. Our own sum over the triangles stands in for the orbits where the usual sheets failed, where ρλ differs over tenfold between directions, or where the tensors at 0 and 295 K lie very far apart. In PBEsol, VASP with BoltzTraP2 repeated 131 cells of up to 8 atoms within a median 2.5% for equal paths and 5% for equal times, though a tenth were over about 20% off, and the worst 73%. The finer settings moved the mean transverse magnetoresistance at 100 T nm by a median 0.3% of itself and up to 20%, where it's over 0.001%. HSE06's k-mesh is twice as coarse as the others', and neither it nor the phonons' meshes were tested.", "lab_check": "Our Hall coefficients missed their lab check, which was fixed beforehand for equal paths. In 15 nonmagnetic compounds at room temperature, two of them silicides and none an aluminide, the main method's differed from the measured ones by a median 59%, with one sign wrong, and 5 of 14 elements' signs were wrong too. For equal times the compounds' differed by 57%, with no sign wrong. With the phonons' own scattering they differed by 39%, with no sign wrong, in the 14 that gave a value. Most of the measurements are of films or were read off figures, and three doubtful ones were left out. Other studies of three of our worst misses, which we looked for only afterwards, differ from those used by up to tenfold and lie nearer to ours, so these figures may overstate our errors up to twofold.", "series": ["The Ir–Te system: Hall coefficients", "Crystals in C2/m with 2+2+2 Te and 1+2 X in the primitive cell: Hall coefficients"], "doubts": ["Some of these results are doubtful; see the notes after them."], "with_the_phonons'_scattering": "Its phonons weren't calculated, so its stability is unchecked too.", "Hall_coefficient_at_295_K_for_assumed_scattering_1e-10_m3_C": {"r²SCAN": {"equal_mean_free_paths": {"xx": 0.512, "xz": -1.01, "yy": -17.4, "zx": 2.01, "zz": 6.63, "mean": -3.42}, "equal_relaxation_times": {"xx": 2.71, "xz": -2.15, "yy": -10.7, "zx": -2.68, "zz": 2.55, "mean": -1.82}}, "PBEsol": {"equal_mean_free_paths": {"xx": -1.33, "xz": -2.25, "yy": -15.6, "zx": 1.23, "zz": 5.67, "mean": -3.75}, "equal_relaxation_times": {"xx": 0.994, "xz": -2.44, "yy": -10.4, "zx": -3.2, "zz": 0.247, "mean": -3.05}}, "LAK": {"equal_mean_free_paths": {"xx": 1.56, "xz": -0.611, "yy": -16.5, "zx": 2.18, "zz": 7.25, "mean": -2.56}, "equal_relaxation_times": {"xx": 3.34, "xz": -2.05, "yy": -9.8, "zx": -2.7, "zz": 3.22, "mean": -1.08}}, "HSE06": {"equal_mean_free_paths": {"xx": 3.58, "xz": 0.177, "yy": -13.4, "zx": 2.75, "zz": 8.78, "mean": -0.339}, "equal_relaxation_times": {"xx": 5.4, "xz": -1.81, "yy": -6.83, "zx": -2.39, "zz": 5.35, "mean": 1.31}}, "r²SCAN with spin–orbit coupling": {"equal_mean_free_paths": {"xx": 0.773, "xz": -1.07, "yy": -20.7, "zx": 2.04, "zz": 7.36, "mean": -4.17}, "equal_relaxation_times": {"xx": 2.29, "xz": -2.26, "yy": -13.5, "zx": -2.74, "zz": 2.4, "mean": -2.92}}}, "its_mean_for_equal_paths": {"sign": "All 5 methods with a value have it negative, though they share that assumption.", "range_across_methods_1e-10_m3_C": 3.83, "as_percent_of_their_mean_size": 130.0, "equal_times_give_the_opposite_sign_in": ["HSE06"]}, "from_that_mean": {"r²SCAN": {"sign": "as of electrons", "Hall_density_1e22_per_cm3": 1.82, "Hall_density_per_atom": 0.442, "Hall_mobility_for_each_nm_of_path_cm2_V_s": 0.598}, "PBEsol": {"sign": "as of electrons", "Hall_density_1e22_per_cm3": 1.66, "Hall_density_per_atom": 0.404, "Hall_mobility_for_each_nm_of_path_cm2_V_s": 0.676}, "LAK": {"sign": "as of electrons", "Hall_density_1e22_per_cm3": 2.44, "Hall_density_per_atom": 0.592, "Hall_mobility_for_each_nm_of_path_cm2_V_s": 0.442}, "r²SCAN with spin–orbit coupling": {"sign": "as of electrons", "Hall_density_1e22_per_cm3": 1.5, "Hall_density_per_atom": 0.363, "Hall_mobility_for_each_nm_of_path_cm2_V_s": 0.713}}, "by_band_in_r²SCAN_for_equal_paths": {"about": "The bands near the Fermi level, upwards in energy, but for those with next to no part. Two that a screw axis sticks together on a face of the zone count as one.", "bands": [{"percent_of_the_conductivity": 100.0, "part_of_the_mean_Hall_coefficient_1e-10_m3_C": -3.4}, {"percent_of_the_conductivity": 0.0, "part_of_the_mean_Hall_coefficient_1e-10_m3_C": -0.028}]}, "magnetoresistance": {"about": "The rise of the resistivity in a field, in % and to no finer than 0.001, for equal paths. It depends only on the field times the path. A mean is over fields and currents along x, y and z. These values have no lab check.", "transverse_mean": {"r²SCAN": {"100 T nm": 0.91, "1000 T nm": 33.0}, "PBEsol": {"100 T nm": 1.1, "1000 T nm": 35.0}, "LAK": {"100 T nm": 0.86, "1000 T nm": 32.0}, "HSE06": {"100 T nm": 0.78, "1000 T nm": 31.0}, "r²SCAN with spin–orbit coupling": {"100 T nm": 0.87, "1000 T nm": 33.0}}, "longitudinal_mean": {"r²SCAN": {"100 T nm": 0.7, "1000 T nm": 24.0}, "PBEsol": {"100 T nm": 0.81, "1000 T nm": 27.0}, "LAK": {"100 T nm": 0.67, "1000 T nm": 24.0}, "HSE06": {"100 T nm": 0.59, "1000 T nm": 22.0}, "r²SCAN with spin–orbit coupling": {"100 T nm": 0.66, "1000 T nm": 24.0}}, "in_r²SCAN_at_100_T_nm": {"field along x": {"current along x": 0.98, "current along y": 0.48, "current along z": 0.91}, "field along y": {"current along x": 1.1, "current along y": 0.4, "current along z": 0.84}, "field along z": {"current along x": 1.6, "current along y": 0.42, "current along z": 0.72}}}, "Fermi_surface": {"r²SCAN": {"rho_lambda_1e-16_ohm_m2": {"xx": 95.8, "xz": 42.2, "yy": 44.3, "zx": 42.2, "zz": 80.3, "mean": 57.3}, "mean_speed_1e5_m_s": 5.1, "ballistic_conductance_1e15_S_m2": {"(001)": 0.121, "(100)": 0.118, "(010)": 0.154, "(110)": 0.152, "(101)": 0.108, "(011)": 0.147, "(111)": 0.139}}, "PBEsol": {"rho_lambda_1e-16_ohm_m2": {"xx": 90.1, "xz": 43.3, "yy": 43.7, "zx": 43.3, "zz": 82.1, "mean": 55.5}, "mean_speed_1e5_m_s": 5.02, "ballistic_conductance_1e15_S_m2": {"(001)": 0.124, "(100)": 0.126, "(010)": 0.156, "(110)": 0.155, "(101)": 0.11, "(011)": 0.151, "(111)": 0.142}}, "LAK": {"rho_lambda_1e-16_ohm_m2": {"xx": 98.1, "xz": 40.1, "yy": 44.5, "zx": 40.1, "zz": 77.3, "mean": 57.8}, "mean_speed_1e5_m_s": 5.13, "ballistic_conductance_1e15_S_m2": {"(001)": 0.121, "(100)": 0.114, "(010)": 0.153, "(110)": 0.151, "(101)": 0.109, "(011)": 0.147, "(111)": 0.139}}, "HSE06": {"rho_lambda_1e-16_ohm_m2": {"xx": 94.4, "xz": 34.8, "yy": 45.8, "zx": 34.8, "zz": 71.6, "mean": 58.0}, "mean_speed_1e5_m_s": 5.71, "ballistic_conductance_1e15_S_m2": {"(001)": 0.123, "(100)": 0.114, "(010)": 0.15, "(110)": 0.148, "(101)": 0.113, "(011)": 0.146, "(111)": 0.138}}, "r²SCAN with spin–orbit coupling": {"rho_lambda_1e-16_ohm_m2": {"xx": 99.3, "xz": 41.7, "yy": 44.0, "zx": 41.7, "zz": 81.2, "mean": 58.5}, "mean_speed_1e5_m_s": 4.72, "ballistic_conductance_1e15_S_m2": {"(001)": 0.117, "(100)": 0.113, "(010)": 0.153, "(110)": 0.151, "(101)": 0.105, "(011)": 0.145, "(111)": 0.138}}}, "at_0_K": {"Hall_coefficient_1e-10_m3_C": {"r²SCAN": {"equal_mean_free_paths": {"xx": 0.724, "xz": -0.867, "yy": -18.6, "zx": 2.18, "zz": 6.84, "mean": -3.67}, "equal_relaxation_times": {"xx": 2.64, "xz": -2.03, "yy": -11.7, "zx": -2.45, "zz": 2.62, "mean": -2.14}}, "PBEsol": {"equal_mean_free_paths": {"xx": -0.925, "xz": -2.25, "yy": -16.4, "zx": 1.19, "zz": 6.04, "mean": -3.75}, "equal_relaxation_times": {"xx": 0.947, "xz": -2.42, "yy": -11.2, "zx": -3.05, "zz": 0.408, "mean": -3.28}}, "LAK": {"equal_mean_free_paths": {"xx": 1.58, "xz": -0.461, "yy": -18.0, "zx": 2.46, "zz": 7.44, "mean": -2.98}, "equal_relaxation_times": {"xx": 3.29, "xz": -1.92, "yy": -10.8, "zx": -2.44, "zz": 3.3, "mean": -1.39}}, "HSE06": {"equal_mean_free_paths": {"xx": 3.31, "xz": 0.386, "yy": -15.1, "zx": 3.17, "zz": 8.78, "mean": -1.02}, "equal_relaxation_times": {"xx": 5.38, "xz": -1.66, "yy": -7.56, "zx": -2.18, "zz": 5.36, "mean": 1.06}}, "r²SCAN with spin–orbit coupling": {"equal_mean_free_paths": {"xx": 0.887, "xz": -0.942, "yy": -21.9, "zx": 2.28, "zz": 7.54, "mean": -4.48}, "equal_relaxation_times": {"xx": 2.15, "xz": -2.16, "yy": -14.5, "zx": -2.46, "zz": 2.49, "mean": -3.27}}}, "largest_change_of_a_component_with_finer_meshes_and_sheets_in_r²SCAN": {"equal_mean_free_paths": {"1e-10_m3_C": 0.013, "percent_of_the_largest_component": 0.1}, "equal_relaxation_times": {"1e-10_m3_C": 0.022, "percent_of_the_largest_component": 0.2}}}, "copper_calculated_likewise": {"Hall_coefficient_at_295_K_1e-10_m3_C": {"with_the_phonons'_scattering": {"r²SCAN": -0.399, "PBEsol": -0.389, "RPBE": -0.477}, "equal_mean_free_paths": {"r²SCAN": -0.357, "PBEsol": -0.358, "LAK": -0.35, "HSE06": -0.375}, "equal_relaxation_times": {"r²SCAN": -0.452, "PBEsol": -0.453, "LAK": -0.444, "HSE06": -0.472}}, "transverse_magnetoresistance_at_100_T_nm_percent": {"r²SCAN": 0.027, "PBEsol": 0.027, "LAK": 0.027, "HSE06": 0.028}}, "structure_in_r²SCAN": {"conventional_cell": {"lengths_A": [20.0574, 4.028, 5.4069], "angles_deg": [90.0, 90.36, 90.0]}, "primitive_vectors_A": [[10.0287, -2.014, 0.0], [10.0287, 2.014, 0.0], [-0.0342, 0.0, 5.4068]], "fractional_sites": [["Ir", 0.0, 0.0, 0.0], ["Ir", 0.3406, 0.3406, 0.5025], ["Ir", 0.6594, 0.6594, 0.4975], ["Te", 0.1209, 0.1209, 0.2133], ["Te", 0.8791, 0.8791, 0.7867], ["Te", 0.2193, 0.2193, 0.7376], ["Te", 0.7807, 0.7807, 0.2624], ["Te", 0.4558, 0.4558, 0.2785], ["Te", 0.5442, 0.5442, 0.7215]]}, "notes_on_the_results": {"doubts": ["In r²SCAN its ρλ differs 3-fold between directions, so a polycrystal's Hall coefficient can lie far from this mean."]}, "run_times": ["r²SCAN relaxation of the crystal, with a search for lower electronic states, in our DFT code (9 atoms): 575 s on 32 vCPUs (AMD EPYC).", "r²SCAN Fermi sheets at 295 K, with their orbits in a magnetic field, in our DFT code (9 atoms): 85 s on 16 vCPUs (AMD EPYC).", "r²SCAN Fermi sheets at 0 K, with their orbits in a magnetic field, in our DFT code, 2 runs (9 atoms): 181 to 220 s each on 16 vCPUs (AMD EPYC, Intel Xeon).", "PBEsol Fermi sheets at 295 K, with their orbits in a magnetic field, in our DFT code (9 atoms): 107 s on 16 vCPUs (Intel Xeon).", "PBEsol Fermi sheets at 0 K, with their orbits in a magnetic field, in our DFT code (9 atoms): 39 s on 16 vCPUs (AMD EPYC).", "LAK Fermi sheets at 295 K, with their orbits in a magnetic field, in our DFT code (9 atoms): 74 s on 16 vCPUs (AMD EPYC).", "LAK Fermi sheets at 0 K, with their orbits in a magnetic field, in our DFT code (9 atoms): 190 s on 16 vCPUs (Intel Xeon).", "HSE06 Fermi sheets at 295 K, with their orbits in a magnetic field, in our DFT code (9 atoms): 171 s on 16 vCPUs (AMD EPYC).", "HSE06 Fermi sheets at 0 K, with their orbits in a magnetic field, in our DFT code (9 atoms): 758 s on 16 vCPUs (Intel Xeon).", "r²SCAN with spin–orbit coupling Fermi sheets at 295 K, with their orbits in a magnetic field, in our DFT code, in which at least one calculation stopped for want of memory, 2 runs: 294 to 646 s each on 16 vCPUs (AMD EPYC, Intel Xeon).", "r²SCAN with spin–orbit coupling Fermi sheets at 295 K, with their orbits in a magnetic field, in our DFT code (9 atoms): 113 s on 32 vCPUs (AMD EPYC).", "r²SCAN with spin–orbit coupling Fermi sheets at 0 K, with their orbits in a magnetic field, in our DFT code, in which at least one calculation stopped for want of memory: 322 s on 16 vCPUs (Intel Xeon).", "r²SCAN with spin–orbit coupling Fermi sheets at 0 K, with their orbits in a magnetic field, in our DFT code (9 atoms): 392 s on 32 vCPUs (Intel Xeon).", "r²SCAN with spin–orbit coupling Fermi sheets at 295 K, for the sum over their triangles, in our DFT code, in which at least one calculation stopped for want of memory: 484 s on 16 vCPUs (Intel Xeon).", "r²SCAN with spin–orbit coupling Fermi sheets at 295 K, for the sum over their triangles, in our DFT code (9 atoms): 176 s on 32 vCPUs (AMD EPYC)."]}